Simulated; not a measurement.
{"formula": "TiCoSb", "space_group": "F-43m", "property": "Seebeck coefficient against doping and temperature", "of": {"carriers": "holes"}, "method": {"name": "Boltzmann equation at a constant relaxation time, on HSE06's bands with spin–orbit coupling, as our own script fitted them to its levels and r²SCAN's", "program": "The DFT code and BoltzTraP2 26.3.1"}, "notes": ["BoltzTraP2 interpolated the bands from 149 k-points that symmetry leaves distinct, and misses further points near the edges by about 1 meV.", "In an intermetallic compound of a transition metal, HSE06 can make the gap far too wide.", "Each mass is that of one parabolic band with as many holes and the same conductivity or Seebeck coefficient.", "While one sign of carrier conducts, the coefficient depends on how the relaxation time changes with energy, and not on its length. The second set of values has scattering in proportion to the density of states, which in doped crystals missed measurements by more, nearly always falling short, and sometimes had the wrong sign.", "Doping only moves the Fermi level in the static crystal's bands, which is crude at 10²¹ per cm³. Phonon drag and polarons are left out, and whether the crystal can be so doped or so heated isn't calculated.", "The remaining notes are on the crystal's structure and ground state.", "The gap in r²SCAN is typically 20 to 30% too narrow, by our tests."], "caution": "Some of these results are doubtful; see the notes after them.", "values": {"net_doping_per_cm3": [1e+18, 1e+19, 1e+20, 1e+21], "seebeck_coefficient_microvolt_per_K": {"300 K": [639, 442, 250, 89], "600 K": [739, 541, 345, 168], "900 K": [792, 610, 413, 228]}, "seebeck_coefficient_with_scattering_by_density_of_states_microvolt_per_K": {"300 K": [573, 377, 195, 53], "600 K": [670, 472, 277, 98], "900 K": [707, 526, 330, 143]}, "conductivity_over_relaxation_time_1e18_per_ohm_m_s": {"300 K": [0.025, 0.25, 2.5, 25], "600 K": [0.024, 0.24, 2.4, 23], "900 K": [0.023, 0.22, 2.2, 21]}, "undoped_seebeck_coefficient_microvolt_per_K": {"900 K": 78}, "undoped_seebeck_coefficient_with_scattering_by_density_of_states_microvolt_per_K": {"900 K": -20}, "undoped_conductivity_over_relaxation_time_1e18_per_ohm_m_s": {"900 K": 0.004}, "undoped_carriers_of_each_sign_per_cm3": {"900 K": 9.5e+16}, "fermi_level_below_the_valence_band_top_eV": {"300 K": [-0.12, -0.06, 0.01, 0.12], "600 K": [-0.3, -0.18, -0.06, 0.09], "900 K": [-0.52, -0.34, -0.16, 0.04]}, "conductivity_mass_in_electron_masses": {"300 K": [1.1, 1.1, 1.1, 1.1], "600 K": [1.2, 1.2, 1.2, 1.2], "900 K": [1.3, 1.3, 1.3, 1.3]}, "seebeck_mass_in_electron_masses": {"300 K": [3.1, 3.1, 3.1, 3.1], "600 K": [3.4, 3.4, 3.4, 3.6], "900 K": [3.8, 3.8, 3.8, 4.1]}, "highest_power_factor_over_relaxation_time_1e10_W_per_m_K2_s": {"300 K": 22, "600 K": 66, "900 K": 110}, "doping_at_that_power_factor_per_cm3": {"300 K": 5e+20, "600 K": 1e+21, "900 K": 1e+21}, "seebeck_coefficient_at_that_power_factor_microvolt_per_K": {"300 K": 130, "600 K": 168, "900 K": 228}, "gap_of_these_bands_eV": 1.4}, "structure": {"cell": {"a": 5.853}, "sites": [["Ti", "4a", 0, 0, 0], ["Co", "4c", 0.25, 0.25, 0.25], ["Sb", "4b", 0.5, 0.5, 0.5]], "relaxed_in": "r²SCAN", "starting_structure": "a calculated one from the Materials Project"}, "ground_state": {"method": "r²SCAN", "program": "dft", "energy_above_hull_meV_per_atom": 0, "magnetic_order": "none"}, "notes_on_the_results": {"notes": ["The bands are r²SCAN's, corrected by a fit to HSE06's own levels at 58 k-points. Near the edges the fit misses a point that is left out of it by about 6 meV, on average.", "The bands have a gap of 1.40 eV, against a gap of 1.18 eV in r²SCAN with spin–orbit coupling.", "Within 0.3 eV of their top, the valence bands have maxima at Γ (one valley, shared by 2 bands), at Γ (one valley, 0.05 eV lower) and at L (4 valleys, shared by 3 bands of one spin, 0.26 eV lower). Valleys with a barrier of under 15 meV between them count as one. Where the coupling parts the spins, a valley that is named for a point may lie beside it.", "The undoped crystal's own electrons and holes change the coefficient by 10 μV/K or more up to 10¹⁸ per cm³ at 900 K, and the second set's often at heavier doping and lower temperature too. Those values hang on the gap, and on giving electrons and holes the same relaxation time.", "The undoped values hang on the gap, and the coefficient above all on the assumption that electrons and holes have the same relaxation time. At 900 K the two sets disagree even in its sign, so the bands alone don't settle it. At 900 K they hold only for a perfect crystal, since a real one's defects can outnumber so few carriers. At 300 and 600 K the gap is too wide for the sums to give them.", "The highest power factor is sought among the dopings of 10¹⁷ to 10²¹ per cm³ that give the coefficient the carriers' own sign, and leave the Fermi level within 0.5 eV of the gap. At 600 and 900 K it is still rising at one of those limits."], "on_the_method": {"known_error": "In our only tests with gaps over 1 eV in r²SCAN, on three oxides and TiCoSb, whose gaps reach 2.2 eV, it fell short of all 14 measured coefficients, typically by a third."}}, "run_times": {"this_property": ["r²SCAN+SOC single point with band energies, 6 runs (3 atoms, 6×6×6 k-mesh): from 8 s (bands at 10 k-points) to 15 s (bands at 129 k-points) on 4 vCPUs, summing to 61 s.", "Gaussian-process model of a hybrid's correction to the bands, 3 runs: 1 to 2 s each on 4 vCPUs (AMD EPYC), summing to 4 s.", "HSE06+SOC single point with band energies, 2 runs (3 atoms, 5×5×5 k-mesh, light settings): 34 s (bands at 20 k-points) and 44 s (bands at 28 k-points) on 16 vCPUs.", "BoltzTraP2, band interpolation and Boltzmann transport (3 atoms, 12 bands, 149 irreducible k-points): 11 s on 4 vCPUs (AMD EPYC).", "BoltzTraP2, band interpolation and search for valleys (3 atoms, 12 bands, 149 irreducible k-points): 5 s on 4 vCPUs (AMD EPYC).", "Together these used 26 vCPU-minutes."]}}